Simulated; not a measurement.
{"conductor": "NbAs (TaAs type)", "space_group": "I4_1md (109)", "shape": "a free-standing (001) film whose faces are the two unlike sides of one cut, with the upper ending in Nb", "atoms_in_the_bare_cut's_repeat": "Nb4As4", "cover_on_the_upper_face": "H", "nominal_thickness_nm_at_r²SCAN's_lattice": 1.18, "series": ["The (001) films of NbAs (TaAs type) whose faces are the two unlike sides of one cut, with the upper ending in Nb, with H on the upper face", "Covers on the 1.18 nm (001) film of NbAs (TaAs type) whose faces are the two unlike sides of one cut, with the upper ending in Nb"], "about": "The ballistic conductance counts the channels that are open along the current, with the atoms at rest. It's the most that this perfect periodic structure could pass, with ideal contacts, and isn't a resistivity: a real line conducts far less once it's longer than a mean free path, and roughness can scatter its surface's states most.", "method": "Plane-wave PAW DFT in VASP, in r²SCAN, PBEsol, RPBE and PBEsol+SOC, at 450 eV, with the datasets H, As and Nb_pv, about 13 Å of vacuum and no dipole correction. The structure is r²SCAN's, and in PBEsol and RPBE it's scaled evenly to that method's own bulk volume, without being relaxed again. PBEsol+SOC adds spin–orbit coupling to PBEsol's converged potential, without further self-consistency. The self-consistent run, which gives the work function, has a Gaussian smearing of 0.06 eV, and k-points that span 60 Å or more. In its fixed potential we took the bands and their slopes at 289 k-points in r²SCAN. Our own script then continued each level linearly across its cell of that mesh, found the chemical potential at 300 K, and averaged the number of open channels over the electrons' energies. The bulk's values are calculated likewise, along the same direction, with our tests' finer mesh and shorter step, which may still leave them a few per cent too high. The nominal thickness is that of a layer that holds the conductor's atoms at the bulk's mean volume for an atom. The adsorption energy is over the bare film and half of a molecule of H2, at 0 K and with no zero-point energy, so a negative one binds. 1 fΩ m² is 10⁻¹⁵ Ω m², and one quantum is 77.5 µS.", "structure_found_by": "It's a flat cut through the crystal. It keeps r²SCAN's bulk lattice along its plane, in the shortest repeat. PBEsol relaxed all its atoms, both as cut and from a shaken start with no symmetry. The shaken one ended no lower, to within 5 meV, so r²SCAN then relaxed the other. Longer repeats and other packings weren't searched, so it needn't be the lowest form, and a real film might reconstruct or break up. One H atom in each repeat was then set on the upper face at 6 places in turn, and the whole film was shaken and relaxed in PBEsol. Those ended up to 0.10 eV apart, and r²SCAN relaxed the lowest, in any symmetry that it nearly had and that cost it no energy. It did the same for the next that was over 0.02 eV higher, and this is the lower of the two. Other coverages, other orders and starts beneath the face weren't tried. The cover has one atom in each repeat of the bare film, or 8.3 per nm². It's perfectly ordered, so it changes the bands but scatters nothing. Its atoms lie 3.5 Å apart, in rows that are 3.5 Å apart and run at 0° to [010] and 90° to [100]. r²SCAN's relaxation has 0.1 eV of smearing, and k-points that span 40 Å or more. With those it also tried a start with parallel moments and one with mixed signs. The cell is 0.011 eV lower with moments, so it was relaxed again with them, and the other methods start from those. Each method's final run also started from larger moments, whose state is taken, with no further relaxation, if it's over 3 meV lower. Another magnetic order may be lower still. The bare film, with which it's compared, is magnetic.", "tests": "Our sums gave free electrons' exact conductance within 1% in one, two and three dimensions, but they can miscount at a node or a small gap, usually upwards, unless the mesh there is very fine. Several metals' bulk conductances are within about 1% of those that a second code, our DFT code, gave by another method, and CoSi's and CuAl2's within 3%. A finer mesh moved most tested bulks' by at most about 1%. In seven films, of Cu, Ru, Mo, NiAl, MoP, CoSi and NbAs, a cutoff of 600 eV, 5 Å more vacuum, denser k-points or a finer mesh for the bands moved r²SCAN's conductance by at most 1.1%, its excess energy by 0.4% and its work function by 0.03 eV (0.7%). ", "lab_check": "The conductance hasn't been checked against measurements. The work functions missed our check, on 24 clean faces of ten elements, in films of 1.5 nm or more, against Derry, Kern and Worth's recommended values (as arXiv:1902.07811 quotes them). On average r²SCAN's were 0.28 eV (5.9%) off, PBEsol's 0.20 eV (4.2%) and RPBE's 0.41 eV (8.7%), mostly too low, where our mark was 5%. Their changes between faces were 38 to 43% off, against a mark of 35%, though about 89% had the right sign.", "doubts": ["Some of these results are doubtful; see the notes after them."], "results": {"r²SCAN": {"ballistic_conductance_along": {"[010]": {"in_quanta_of_2e2_over_h_per_nm_of_width": 3.44, "per_area_of_the_cross_section_per_fOhm_m2": 0.226, "the_bulk's_per_fOhm_m2": 0.0468, "over_the_bulk's": 4.84, "over_the_bare_film's": 0.904, "quanta_with_the_chemical_potential_shifted_by_eV": {"-0.2": 4.78, "-0.1": 4.35, "+0.1": 2.76, "+0.2": 2.15}, "percent_in_the_up_spin": 46, "conductivity_over_the_bulk's_if_all_states_had_one_lifetime": 3.1}, "[100]": {"in_quanta_of_2e2_over_h_per_nm_of_width": 5.1, "per_area_of_the_cross_section_per_fOhm_m2": 0.335, "the_bulk's_per_fOhm_m2": 0.0468, "over_the_bulk's": 7.16, "over_the_bare_film's": 1.17, "quanta_with_the_chemical_potential_shifted_by_eV": {"-0.2": 6.95, "-0.1": 6.44, "+0.1": 4.55, "+0.2": 4.53}, "percent_in_the_up_spin": 46, "conductivity_over_the_bulk's_if_all_states_had_one_lifetime": 5.86}}, "density_of_states_at_the_chemical_potential_per_eV_and_atom_of_the_conductor": 0.326, "the_bulk's_density_of_states": 0.0445, "mean_of_the_two_faces'_work_functions_eV": 5.21, "adsorption_energy_eV_per_atom": -0.7, "moments_in_the_atoms'_spheres_muB": {"least": -0.03, "most": 0.45, "sum": 0.52}}, "PBEsol": {"lengths_scaled_by": 0.9915, "ballistic_conductance_along": {"[010]": {"in_quanta_of_2e2_over_h_per_nm_of_width": 4.89, "per_area_of_the_cross_section_per_fOhm_m2": 0.324, "the_bulk's_per_fOhm_m2": 0.0501, "over_the_bulk's": 6.47, "over_the_bare_film's": 0.887, "quanta_with_the_chemical_potential_shifted_by_eV": {"-0.2": 5.59, "-0.1": 5.31, "+0.1": 3.73, "+0.2": 2.28}, "conductivity_over_the_bulk's_if_all_states_had_one_lifetime": 3.58}, "[100]": {"in_quanta_of_2e2_over_h_per_nm_of_width": 7.58, "per_area_of_the_cross_section_per_fOhm_m2": 0.503, "the_bulk's_per_fOhm_m2": 0.0501, "over_the_bulk's": 10.0, "over_the_bare_film's": 1.23, "quanta_with_the_chemical_potential_shifted_by_eV": {"-0.2": 7.41, "-0.1": 8.48, "+0.1": 5.4, "+0.2": 3.2}, "conductivity_over_the_bulk's_if_all_states_had_one_lifetime": 6.9}}, "density_of_states_at_the_chemical_potential_per_eV_and_atom_of_the_conductor": 0.615, "the_bulk's_density_of_states": 0.0483, "mean_of_the_two_faces'_work_functions_eV": 5.16, "adsorption_energy_eV_per_atom": -0.9, "moments_in_the_atoms'_spheres_muB": "none"}, "RPBE": {"lengths_scaled_by": 1.0074, "ballistic_conductance_along": {"[010]": {"in_quanta_of_2e2_over_h_per_nm_of_width": 4.48, "per_area_of_the_cross_section_per_fOhm_m2": 0.292, "the_bulk's_per_fOhm_m2": 0.0495, "over_the_bulk's": 5.9, "over_the_bare_film's": 1.06, "quanta_with_the_chemical_potential_shifted_by_eV": {"-0.2": 5.28, "-0.1": 4.63, "+0.1": 3.38, "+0.2": 1.81}, "conductivity_over_the_bulk's_if_all_states_had_one_lifetime": 3.33}, "[100]": {"in_quanta_of_2e2_over_h_per_nm_of_width": 7.25, "per_area_of_the_cross_section_per_fOhm_m2": 0.473, "the_bulk's_per_fOhm_m2": 0.0495, "over_the_bulk's": 9.56, "over_the_bare_film's": 1.52, "quanta_with_the_chemical_potential_shifted_by_eV": {"-0.2": 7.27, "-0.1": 8.55, "+0.1": 5.22, "+0.2": 2.86}, "conductivity_over_the_bulk's_if_all_states_had_one_lifetime": 6.77}}, "density_of_states_at_the_chemical_potential_per_eV_and_atom_of_the_conductor": 0.639, "the_bulk's_density_of_states": 0.0529, "mean_of_the_two_faces'_work_functions_eV": 4.99, "adsorption_energy_eV_per_atom": -0.58, "moments_in_the_atoms'_spheres_muB": "none"}, "PBEsol+SOC": {"lengths_scaled_by": 0.9915, "ballistic_conductance_along": {"[010]": {"in_quanta_of_2e2_over_h_per_nm_of_width": 4.87, "per_area_of_the_cross_section_per_fOhm_m2": 0.323, "the_bulk's_per_fOhm_m2": 0.0419, "over_the_bulk's": 7.7, "quanta_with_the_chemical_potential_shifted_by_eV": {"-0.2": 5.5, "-0.1": 5.21, "+0.1": 3.65, "+0.2": 2.24}, "conductivity_over_the_bulk's_if_all_states_had_one_lifetime": 4.7}, "[100]": {"in_quanta_of_2e2_over_h_per_nm_of_width": 7.48, "per_area_of_the_cross_section_per_fOhm_m2": 0.496, "the_bulk's_per_fOhm_m2": 0.0419, "over_the_bulk's": 11.8, "quanta_with_the_chemical_potential_shifted_by_eV": {"-0.2": 7.39, "-0.1": 8.31, "+0.1": 5.35, "+0.2": 3.19}, "conductivity_over_the_bulk's_if_all_states_had_one_lifetime": 8.85}}, "density_of_states_at_the_chemical_potential_per_eV_and_atom_of_the_conductor": 0.613, "the_bulk's_density_of_states": 0.0473}}, "agreement_on_the_conductance_per_area": {"[010]": {"range_across_methods_as_percent_of_their_mean": 34, "it_is": "above the bulk's in every method"}, "[100]": {"range_across_methods_as_percent_of_their_mean": 37, "it_is": "above the bulk's in every method"}}, "inside_the_film": {"about": "In r²SCAN. The shares of the conductance along [010] weigh each state by its projections on the atoms' spheres, which favour d orbitals.", "layers": 8, "spacings_of_the_top_layers_in_the_bulk_and_here_A": [[0.968, 0.921], [1.978, 1.973], [0.968, 0.986]], "the_cover": {"atoms_per_nm2": 8.3, "height_over_the_conductor's_highest_atom_A": 1.14, "bonds_within_1.25_times_its_shortest_A": {"Nb": [2.08, 2.08]}, "percent_of_the_conductance": 0.2}, "percent_of_the_conductance_by_layer_from_the_top": [["Nb", 30.4], ["As", 2.5], ["Nb", 16.0], ["As", 2.0], ["Nb", 14.1], ["As", 2.6], ["Nb", 16.5], ["As", 15.6]]}, "structure_in_r²SCAN": {"repeat_A": [[3.4692, 0.0, 0.0], [0.0, 3.4692, 0.0]], "currents'_directions": {"[010]": [1.0, 0.0, 0.0], "[100]": [0.0, -1.0, 0.0]}, "atoms_A": [["As", -0.178, 1.747, 7.478], ["Nb", 1.557, 0.012, 8.48], ["As", -0.178, 0.012, 10.459], ["Nb", 1.557, 1.747, 11.451], ["As", 1.557, 0.012, 13.422], ["Nb", -0.178, 1.747, 14.408], ["As", 1.557, 1.747, 16.381], ["Nb", -0.178, 0.012, 17.302], ["H", 1.557, 0.012, 18.447]], "their_moments_muB": [0.0, 0.0, 0.0, 0.04, 0.0, 0.06, -0.03, 0.45, -0.01]}, "notes_on_the_results": {"doubts": ["It has moments in r²SCAN, unlike the bulk in these runs. r²SCAN tends to overestimate a metal's moments, so they may be too large or spurious.", "The methods differ by over half on the largest moment, which is part of their spread."]}, "run_times": ["r²SCAN relaxation of a bulk crystal, in VASP, 2 runs (4 atoms): 49 to 277 s each on 16 vCPUs (AMD EPYC).", "r²SCAN bands of a bulk crystal, in VASP (4 atoms): 8,225 s on 32 vCPUs (AMD EPYC).", "PBEsol relaxation of a bulk crystal, in VASP, 2 runs (4 atoms): 22 to 97 s each on 16 vCPUs (AMD EPYC, Intel Xeon).", "PBEsol bands of a bulk crystal, in VASP (4 atoms): 2,937 s on 32 vCPUs (AMD EPYC).", "RPBE relaxation of a bulk crystal, in VASP, 2 runs (4 atoms): 27 to 112 s each on 16 vCPUs (AMD EPYC, Intel Xeon).", "RPBE bands of a bulk crystal, in VASP (4 atoms): 5,113 s on 32 vCPUs (AMD EPYC).", "PBEsol bands with spin–orbit coupling of a bulk crystal, in VASP (4 atoms): 16,429 s on 32 vCPUs (AMD EPYC).", "PBEsol relaxation of a film, in VASP, 10 runs (8 to 9 atoms): 47 to 1,370 s each on 16 vCPUs (AMD EPYC, Intel Xeon).", "r²SCAN relaxation of a film, in VASP, 6 runs (8 to 9 atoms): 464 to 798 s each on 16 vCPUs (AMD EPYC).", "r²SCAN single point of a film, in VASP, 9 runs (8 to 9 atoms): 440 to 1,933 s each on 16 vCPUs (AMD EPYC, Intel Xeon).", "r²SCAN bands of a film, in VASP, 2 runs (8 to 9 atoms): 1,879 to 6,274 s each on 16 vCPUs (AMD EPYC, Intel Xeon).", "r²SCAN single point of a bulk crystal, in VASP (4 atoms): 92 s on 16 vCPUs (AMD EPYC).", "PBEsol bands of a film, in VASP, 2 runs (8 to 9 atoms): 941 to 3,825 s each on 16 vCPUs (AMD EPYC).", "PBEsol single point of a film, in VASP, 3 runs (8 to 9 atoms): 232 to 517 s each on 16 vCPUs (AMD EPYC, Intel Xeon).", "PBEsol single point of a bulk crystal, in VASP (4 atoms): 50 s on 16 vCPUs (AMD EPYC).", "RPBE bands of a film, in VASP, 2 runs (8 to 9 atoms): 2,038 to 2,330 s each on 16 vCPUs (AMD EPYC, Intel Xeon).", "RPBE single point of a film, in VASP, 3 runs (8 to 9 atoms): 220 to 1,498 s each on 16 vCPUs (AMD EPYC).", "RPBE single point of a bulk crystal, in VASP (4 atoms): 41 s on 16 vCPUs (AMD EPYC).", "r²SCAN relaxation of a molecule, in VASP, 2 runs (2 atoms): 26 to 31 s each on 16 vCPUs (AMD EPYC).", "r²SCAN single point of a molecule, in VASP (2 atoms): 12 s on 16 vCPUs (AMD EPYC).", "PBEsol relaxation of a molecule, in VASP, 2 runs (2 atoms): 6 to 11 s each on 16 vCPUs (AMD EPYC, Intel Xeon).", "PBEsol single point of a molecule, in VASP (2 atoms): 7 s on 16 vCPUs (AMD EPYC).", "RPBE relaxation of a molecule, in VASP, 2 runs (2 atoms): 6 to 25 s each on 16 vCPUs (AMD EPYC).", "RPBE single point of a molecule, in VASP (2 atoms): 8 s on 16 vCPUs (AMD EPYC).", "PBEsol bands with spin–orbit coupling of a film, in VASP (9 atoms): 6,597 s on 16 vCPUs (Intel Xeon)."]}